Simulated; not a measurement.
{"formula": "Ca2Pd4ZnGe3", "space_group": "P-4m2", "property": "orbital make-up of the electronic states", "method": {"name": "r²SCAN, with Löwdin's projections of the states", "program": "our DFT code", "known_error": "In our tests on 61 crystals, our DFT code and VASP agreed within 0.05 eV on a centre and 1 point on a share nine times in ten, but another choice of orbitals often changes a share by 10 to 60% of itself, and typically moves a centre by 0.1 eV, or by 0.3 for an early metal's d and 0.7 for a metal's p."}, "notes": ["Our DFT code projects the states on free atoms' orbitals, made orthogonal by Löwdin's method, and our own script averages over energy, so counts and shares are approximate.", "A shell's centre is the mean energy of the middle 80% of its filled states, over all its element's atoms, and its marks are the means around their 10% and 90% points. Its count includes its share of the bonds, so a formally empty shell has one too.", "In our tests against measurement (in arXiv:1505.05245 and arXiv:2007.11150), r²SCAN put the d states of Zn and Cd 1.6 to 3.2 eV too high.", "Energies are from the Fermi level, and states are counted down to −12 eV, or −17 for Zn 3d, Ge 4s and Ge 4p. A shell may have gaps between its marks, so its centre is a mean and needn't be a level. Weight in a distant band can pull a mark far out, and the centre too.", "Densities of states are of both spins, and are converged to about 5%, except beside narrow peaks and in dips. Those at the Fermi level are averaged over about 0.1 eV, so beside a steep edge they take in its tail.", "The rest of the states lies in shells that aren't named, such as most elements' outer s, or in no orbital, as between the atoms. Most metals' empty p shells aren't projected on, so their neighbours' counts and shares take in part of that weight.", "The empty d shell of Ca is projected on for the shares, and not for the counts.", "The d shell of Ca is wide enough to take in part of the neighbours' states, so its weight at the Fermi level can be too high."], "structure": {"cell": {"a": 4.281, "c": 10.185}, "sites": [["Ca", "2g", 0, 0.5, 0.2508], ["Pd", "1a", 0, 0, 0], ["Pd", "1b", 0.5, 0.5, 0], ["Pd", "2g", 0, 0.5, 0.6315], ["Zn", "1c", 0.5, 0.5, 0.5], ["Ge", "1d", 0, 0, 0.5], ["Ge", "2g", 0, 0.5, 0.8715]], "relaxed_in": "r²SCAN", "starting_structure": "a calculated one from the Alexandria database"}, "values": {"filled_shells": {"Pd 4d": {"electrons_per_atom": 9.4, "centre_eV": -3.61, "lower_mark_eV": -5.1, "upper_mark_eV": -2.1}, "Zn 3d": {"electrons_per_atom": 10.0, "centre_eV": -7.5, "lower_mark_eV": -7.6, "upper_mark_eV": -7.1}, "Ge 4s": {"electrons_per_atom": 1.5, "centre_eV": -8.92, "lower_mark_eV": -10.1, "upper_mark_eV": -2.6}, "Ge 4p": {"electrons_per_atom": 3.2, "centre_eV": -3.15, "lower_mark_eV": -5.5, "upper_mark_eV": -0.4}}, "states_at_the_fermi_level_per_eV_per_atom": 0.47, "mean_states_per_eV_per_atom_in_ranges_from_the_fermi_level": {"−1.5 to 0 eV": 0.42, "−0.3 to 0 eV": 0.48, "0 to 0.3 eV": 0.46, "0 to 1.5 eV": 0.4}, "shares_at_the_fermi_level_percent": {"Ge 4p": 41, "Pd 4d": 25, "Ca 3d": 17, "Ge 4s": 3, "the rest": 14}, "states_at_the_fermi_level_per_eV_per_atom_of_its_element": {"Ca 3d": 0.39, "Pd 4d": 0.29, "Zn 3d": 0.01, "Ge 4s": 0.047, "Ge 4p": 0.64}}, "ground_state": {"method": "r²SCAN", "program": "our DFT code", "energy_above_hull_meV_per_atom": 39, "magnetic_order": "none"}, "notes_on_the_results": {"notes": ["Within 1.5 eV of the Fermi level the density of states, per eV and atom and averaged over about 0.1 eV, is highest (0.59) at −0.45 eV. It stays above half of that from −1.43 to +1.48 eV. Within 1.5 eV of the Fermi level it is lowest (0.28) at the lower end of that range."]}, "run_times": {"this_property": ["Our DFT code, r²SCAN single point with density of states, 2 runs (10 atoms, 256 k-points, 1,575-point k-mesh for the density of states): 30 to 31 s each on 16 vCPUs (AMD EPYC).", "Of these, the runs added for the analysis of the shells (methods run: r²SCAN) used 8.3 vCPU-minutes.", "Of these, the runs added for the analysis of the Fermi level (methods run: r²SCAN) used 8.0 vCPU-minutes.", "A calculation may also rest on runs that weren't added for it."]}}